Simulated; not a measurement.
{"formula": "EuBiO2I", "space_group": "P2_1/m", "property": "refractive index and optical absorption", "method": {"name": "r²SCAN by independent particles, moved to HSE06's gap, without excitons, local fields, phonons or spin–orbit coupling", "program": "dft", "known_error": "In our test on PbTe, whose gap spin–orbit coupling nearly closes, this method falsely made it a solar cell of 28% efficiency."}, "notes": ["Spin–orbit coupling, which is left out, may change the gap and this spectrum.", "The onsets share the error of HSE06's gap. In our tests on three rock-salt chalcogenides of divalent europium, HSE06's gap was 1 to 1.5 eV narrower than the measured one, and we have no test on its other compounds.", "Coordinates of k are in the reciprocal axes of the conventional cell.", "The remaining notes are on the crystal's structure and ground state.", "r²SCAN can make the volume of a compound of divalent Eu 5% too small.", "r²SCAN puts europium's filled 4f states too high, so the real gap may be much wider than r²SCAN's.", "With spin–orbit coupling a gap in r²SCAN is usually too narrow, so it needn't be nearer the real one than the gap without.", "r²SCAN can choose the wrong magnetic order, or give one to a crystal that really has none."], "caution": "Some of these results are doubtful; see the notes after them.", "values": {"refractive_index_at_long_wavelengths": 2.31, "electronic_permittivity": 5.31, "refractive_index_at_589_nm": 2.28, "refractive_index_at_589_nm_by_polarisation": {"at 16° from c": 2.26, "at 30° from a": 2.24, "along b": 2.36}, "birefringence_at_long_wavelengths": 0.111, "birefringence_at_589_nm": 0.117, "abbe_number": null, "onset_of_direct_absorption_at_1_per_μm_eV": 1.68, "onset_above_band_gap_eV": 0.0, "onset_of_direct_absorption_at_10_per_μm_eV": 1.85, "direct_absorption_at_589_nm_per_μm": 17, "efficiency_of_an_ideal_solar_cell_0.5_μm_thick_by_direct_absorption_percent": 29.1}, "structure": {"cell": {"a": 7.508, "b": 4.252, "c": 7.921, "beta": 104.16}, "sites": [["Eu", "2e", 0.1636, 0.25, 0.4193], ["Bi", "2e", 0.1485, 0.25, 0.9076], ["O", "2e", 0.9745, 0.25, 0.0977], ["O", "2e", 0.9908, 0.25, 0.6463], ["I", "2e", 0.5564, 0.25, 0.2848]], "relaxed_in": "r²SCAN", "starting_structure": "a calculated one from the Open Quantum Materials Database"}, "ground_state": {"method": "r²SCAN", "program": "dft", "energy_above_hull_meV_per_atom": 47, "magnetic_order": "ferromagnetic", "kind_of_order_is_decided_in_this_method": false}, "notes_on_the_results": {"notes": ["Spin–orbit coupling takes much of r²SCAN's gap, so this spectrum, which lacks it, may be far from the real one.", "Every transition is moved up by 1.40 eV, which makes the least direct gap 1.68 eV, as in HSE06. That is also its band gap.", "The transition across r²SCAN's least direct gap, at a point near k = (0.11, 0.37, 0.17), is weak: its Kane energy 2|p|²/m is 0.02 eV, as a mean over polarisations. No transition at that point up to 3.0 eV higher has a mean Kane energy of 1 eV.", "The polarisations' onsets lie close together: their spread, from where one reaches 1 per μm to where all do, is 0.04 eV.", "Up to 9 eV, the mean ε₂, smoothed by 0.1 eV, has peaks of 3.9 at 2.0 eV, 0.68 at 4.2 eV and 7.4 at 7.0 eV.", "Light of 589 nm lies above the direct gap, so the index there is the real part of a complex one, which we haven't tested and which can change fast with the wavelength. The mean index doesn't rise from 656 nm to 486, where it is 2.81 and 2.12, so it has no Abbe number.", "Sunlight (AM1.5G) offers 23.2 mA/cm² above the band gap of 1.68 eV, of which a film 500 nm thick on a mirror, with no reflection at its front, absorbs 22.9. With only the radiative loss of a perfect absorber with that gap, a film's efficiency would be 29.1%. That is as uncertain as the absorption near the edge.", "The shift exceeds the gap that it corrects, so the strength of the absorption near the edge is uncertain. Where that absorption is strong, the index is uncertain too, even at long wavelengths. In a magnet one shift for all transitions is crude, and those within an ion's own shell, which colour many such crystals, are missing. With Bi, spin–orbit coupling could lower the edge by anything from almost nothing to about 1.2 eV, and no value from this spectrum is corrected for that. If p, d or f levels of Bi and I form a band edge, spin–orbit coupling mixes them, which can brighten a weak or forbidden transition, though not one that parity forbids. r²SCAN misplaces the f levels of Eu, so the transitions from or to them are unreliable.", "The remaining notes are on the crystal's structure and ground state.", "Another structure of this formula, one built by analogy with a form of SrBiO₂I, in space group Cmcm, lies 22 meV per atom below the crystal.", "Going by its formulas, the lowest mixture of competing phases holds more trivalent Eu than the crystal does. r²SCAN binds that ion too weakly, and so puts the crystal too low against that mixture.", "The magnetic order is undecided, since the lowest states are too close to rank with confidence."]}, "run_times": {"this_property": ["HSE06 single point with band energies (10 atoms, 45 k-points, bands at 10 k-points, spin-polarised): 80 s on 16 vCPUs (Intel Xeon).", "r²SCAN single point with independent-particle optics (10 atoms, 256 k-points, 128-point k-mesh for the optics, 138 bands, k·p interpolation between the k-points, spin-polarised): 66 s on 16 vCPUs (Intel Xeon).", "r²SCAN single point with independent-particle optics (10 atoms, 256 k-points, 1 k-point for the optics, 38 empty bands, spin-polarised): 73 s on 16 vCPUs (Intel Xeon).", "Together these used 58 vCPU-minutes."]}}